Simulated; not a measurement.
{"formula": "Ag7CoF12", "space_group": "P-1", "property": "magnetic ordering temperature, exchange couplings and magnons", "method": {"name": "r²SCAN+U (U = 2.3 eV on Co) fit to collinear orders' energies, with a classical Monte Carlo", "program": "The DFT code and UppASD 6.0.2", "known_error": "On oxides and fluorides with a U it was mostly too low, and came within a quarter of the measured ordering temperature for 7 of 9 in our first test but only 1 of 11 in a second, where it gave 0.1 to 2 times the measured one, and it was far too high for a ferromagnetic iodide."}, "notes": ["These values belong to the calculated collinear order, which may well not be the real one, and another order would have others.", "The couplings are from the energies of collinear orders, with the relaxed crystal held. 28 runs were made, in cells of up to 40 atoms. The k-meshes have 32 to 72 points.", "The Curie–Weiss temperature is much rougher than an ordering temperature, and can have the wrong sign where couplings compete.", "A coupling's neighbours are the number of such pairs that an atom of its first site has, on average.", "With a U the couplings and magnons may still be too strong. Classical spins order too low, which can hide that in the temperature.", "An element's sites are numbered as they come in the structure.", "The remaining notes are on the crystal's structure and ground state.", "r²SCAN+U can choose the wrong magnetic order, or give one to a crystal that really has none.", "With a U, an order of the d orbitals can distort a crystal far more than it really does."], "caution": "Some of these results are doubtful; see the notes after them.", "values": {"curie_temperature_K": 23, "mean_field_temperature_K": 106, "curie_weiss_temperature_K": -70, "model_keeps_the_order": true, "magnon_bandwidth_meV": 40, "mean_spins_with_what_they_induce_μB": {"Ag2": 1.0, "Co": 4.0}, "chief_couplings": [{"pair": "Ag2–Co", "distance_Å": 3.71, "neighbours": 1, "spins": "opposed", "J_meV": -15.3}, {"pair": "Ag2–Co", "distance_Å": 5.59, "neighbours": 1, "spins": "opposed", "J_meV": -0.45}, {"pair": "Ag2–Co", "distance_Å": 5.93, "neighbours": 1, "spins": "opposed", "J_meV": -3.4}, {"pair": "Ag2–Co", "distance_Å": 6.84, "neighbours": 1, "spins": "opposed", "J_meV": -0.8}, {"pair": "Ag2–Ag2", "distance_Å": 6.93, "neighbours": 1, "spins": "parallel", "J_meV": -1.6}]}, "structure": {"cell": {"a": 5.446, "b": 7.065, "c": 8.216, "alpha": 71.45, "beta": 85.56, "gamma": 68.27}, "sites": [["Ag", "1a", 0, 0, 0], ["Ag", "2i", 0.2287, 0.51, 0.878], ["Ag", "2i", 0.2797, 0.4828, 0.3759], ["Ag", "2i", 0.4332, 0.0383, 0.7529], ["Co", "1b", 0, 0, 0.5], ["F", "2i", 0.1781, 0.8413, 0.3484], ["F", "2i", 0.2285, 0.1562, 0.4296], ["F", "2i", 0.2311, 0.4112, 0.6598], ["F", "2i", 0.257, 0.1932, 0.0301], ["F", "2i", 0.2576, 0.8003, 0.6928], ["F", "2i", 0.2668, 0.623, 0.085]], "relaxed_in": "r²SCAN+U (U = 2.3 eV on Co)", "starting_structure": "a calculated one from the Alexandria database"}, "ground_state": {"method": "r²SCAN+U", "program": "dft", "energy_above_hull_meV_per_atom": 8, "magnetic_order": "ferrimagnetic", "kind_of_order_is_decided_in_this_method": false}, "notes_on_the_results": {"notes": ["They are fitted to E = −Σ J e·e over pairs of unit vectors, so a positive J favours parallel spins. There are 16 couplings, out to 7.1 Å, which take in those of longer bonds. Of the couplings, 11 are too small to tell from none, and taken as none. The fit has no separate term for one bond within that reach, at 6.76 Å, so its coupling is either missing or taken in by others. The fit misses the energies by 0.42 meV per spin, where those energies span 27 meV per spin. So large a misfit could hide weak couplings that matter, so the results are rough. Divalent silver is like divalent copper, for which KCuF₃ came out over four times too warm, and it has hardly been tested here.", "All of one atom's couplings add up to: Ag2 +18.4, Co +40.1 meV. In such a sum each counts as positive where it favours this order. In the model, parallel spins lie 27 meV per spin above this order, with the structure held.", "In the model this order is stable against every small turn, so no spiral, canting or other order lies lower.", "In one direction its order has next to no stiffness, since its layers or chains are hardly coupled or since couplings cancel, and a lone layer or chain of such spins never quite orders. So the Monte Carlo's figure is only an estimate: the temperature at which the order spreads across the finite sample that was simulated, or across one of its layers. Whether and where the real crystal orders would depend on its anisotropy and on quantum fluctuations, which are left out. In a ferrimagnet the Curie–Weiss temperature describes only the susceptibility far above the transition, and says little about the transition itself.", "The magnons are from linear spin-wave theory without anisotropy, and some spins twist almost freely, at least in one direction, so no stiffness is given for the long waves.", "With the same couplings, quantum spins that all had one S would have mean-field and Curie–Weiss temperatures (S + 1)/S times as large as these classical ones. But the model's moments differ in size, and if the real spins do too, no such factor holds.", "The remaining notes are on the crystal's structure and ground state.", "The crystal's relaxation moved far from the starting structure.", "The crystal's relaxation began in space group R-3 with 20 atoms in the primitive cell, and didn't keep that symmetry.", "The magnetic order is undecided, since the lowest states are too close to rank with confidence.", "The crystal has moments on Ag, which has no U, and in our tests on such compounds so narrow a gap in r²SCAN+U was typically a seventh of HSE06's."]}, "run_times": {"this_property": ["r²SCAN+U single point, 28 runs (spin-polarised): from 29 s (20 atoms, 72 k-points) to 2.0 min (40 atoms, 45 k-points) on 16 vCPUs (AMD EPYC), summing to 36 min.", "UppASD, classical Heisenberg Monte Carlo temperature scan with the model's ground state and spin waves (3 spins and 9 couplings per cell, supercells of some thousands of spins): 48 s on 16 vCPUs (AMD EPYC).", "Together these used 9.9 vCPU-hours."]}}